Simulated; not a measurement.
{"formula": "CuAg2Zn6", "space_group": "Cmmm", "property": "Bader charges", "method": {"name": "r²SCAN, with Bader's analysis of the density", "program": "our DFT code", "known_error": "In our tests on over 100 crystals, our DFT code's and VASP's mean charges of an element differed by 0.01 e in the median, and by about 0.3 e at most, in perchlorates, where our DFT code's match a calculation with all the electrons."}, "notes": ["A Bader charge is not an oxidation state: in a salt it's usually smaller, and in an alloy it also counts how the atoms share the space.", "Our own script averages the atoms' charges, and gives any maximum of the density on a bond between two like atoms of a non-metal or metalloid to those atoms.", "Electrons between the atoms, as in an electride, count as an atom's unless the density has a maximum there."], "structure": {"cell": {"a": 7.253, "b": 13.105, "c": 2.836}, "sites": [["Cu", "2a", 0, 0, 0], ["Ag", "4j", 0, 0.3175, 0.5], ["Zn", "4h", 0.3081, 0, 0.5], ["Zn", "8p", 0.1789, 0.1593, 0]], "relaxed_in": "r²SCAN", "starting_structure": "a calculated one from the Alexandria database"}, "values": {"mean_charges_e": {"Cu": -0.21, "Ag": -0.28, "Zn": 0.13}, "mean_basin_volumes_Å3": {"Cu": 14.0, "Ag": 18.0, "Zn": 14.1}}, "ground_state": {"method": "r²SCAN", "program": "our DFT code", "energy_above_hull_meV_per_atom": 76, "magnetic_order": "none"}, "notes_on_the_results": {"notes": ["The remaining notes are on the crystal's structure and ground state.", "The crystal's relaxation began in space group C2/m with 9 atoms in the primitive cell, and ended within 0.03 Å of the higher symmetry of space group Cmmm."]}, "run_times": {"this_property": ["Our DFT code, r²SCAN single point with Bader charges (9 atoms, 640 k-points): 16 s on 16 vCPUs (AMD EPYC)."]}}